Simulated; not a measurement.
{"formula": "Ti3Mn2Co", "space_group": "P4/mmm", "property": "magnetic moments under pressure", "method": {"name": "r²SCAN, from cells of slightly less and more volume with the shape and atoms relaxed, at 0 K", "program": "dft", "known_error": "In our tests of r²SCAN on three strongly magnetic metals, the net moment's fall with pressure was within 12% of the measured one in two of them, but three times too small in YFe₂, and in 29 crystals whose d ln m/d ln V was 1 or more, another meta-GGA found no magnetic order in half, and typically differed by a factor of two in the rest."}, "notes": ["r²SCAN can give V, Cr or Mn moments that are too large, or that the real metal lacks, and may then make it far too soft. In one test, on ten metals in which a third or more of the atoms were of those elements and had at least 1 μB, three bulk moduli were 24 to 43% below the measured ones, and the rest within 18%.", "The remaining notes are on the crystal's structure and ground state.", "r²SCAN puts the magnetic metals Cr, Fe and Co too low in energy beside many of their compounds, so one that has been made can seem unstable, most of all where that element is among its competing phases.", "r²SCAN can give a metal moments that are too large, or that the real one lacks, and can choose the wrong order."], "caution": "The crystal's structure or ground state is in some doubt; see the notes after the results.", "values": {"log_moment_slope_with_log_volume": 6.75, "hydrostatic_bulk_modulus_GPa": 132}, "structure": {"cell": {"a": 2.981, "c": 8.93}, "sites": [["Ti", "1a", 0, 0, 0], ["Ti", "2g", 0, 0, 0.332], ["Mn", "2h", 0.5, 0.5, 0.1691], ["Co", "1d", 0.5, 0.5, 0.5]], "relaxed_in": "r²SCAN", "starting_structure": "a calculated one from the Alexandria database"}, "ground_state": {"method": "r²SCAN", "program": "dft", "energy_above_hull_meV_per_atom": 13, "magnetic_order": "ferrimagnetic", "kind_of_order_is_decided_in_this_method": false}, "notes_on_the_results": {"notes": ["With 2% less and more volume (steps of 0.02 in ln V), and the shape and atoms relaxed, in the same magnetic order, the pressure changes by +2.94 and −2.34 GPa, which is a bulk modulus of 132 GPa. Each 1% of volume changes a by 0.30% and c by 0.39%.", "The integral of the spin density's size, which is 0.88 μB per atom, changes by −12.14% when squeezed and by +14.86% when stretched, so d ln m/d ln V is 6.75. The net moment changes by −0.068 and +0.095 μB per formula unit.", "The remaining notes are on the crystal's structure and ground state.", "The magnetic order is undecided, since the lowest states are too close to rank with confidence."]}, "run_times": {"this_property": ["r²SCAN relaxation in a fixed cell, 5 runs (6 atoms, 1,152 k-points, spin-polarised): from 11 s (1 step) to 20 s (3 steps) on 16 vCPUs (AMD EPYC), summing to 78 s."]}}